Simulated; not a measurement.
{"formula": "ScHfZn4", "space_group": "Pmmm", "property": "relaxed structure and formation energy", "method": {"name": "r²SCAN", "program": "dft", "known_error": "On alloys and other crystals with few anions or none in our tests, it missed measured formation enthalpies by 0.05 eV per atom and volumes by 1.5% on average. Its competing phases and elements may have used any of our builds. Put on one zero, their energies agreed within 0.13 meV per atom in nine of ten, but about one magnetic run in fifty ended in another state."}, "notes": ["A learned potential took the relaxation's first steps, and DFT finished it. No distortion of lower symmetry was looked for, except any that an order of spins or orbitals brings, so the crystal may be unstable against one.", "The values with spin–orbit coupling rest on a further run, with no atom moved. All the others leave it out.", "The hull is built from a list of measured and predicted phases of these elements, in the same method. Most of those were relaxed by a learned potential and then loosely by DFT, which in a few left the potential's cell as it was.", "In our tests the cohesive energies of 22 transition metals missed by 0.4 eV per atom on average, and a compound carries its elements' errors in proportion.", "The states at the Fermi level are averaged over about 0.1 eV.", "A label such as Zn1 counts that element's sites, in the structure's order.", "The formation energy is relative to hcp Sc (ferromagnetic in r²SCAN, unlike the real metal; the moments lower that metal by about 40 meV per Sc atom), hcp Hf and hcp Zn.", "Our list of phases has no other structure of this formula, so none was compared."], "values": {"formation_energy_eV_per_atom": -0.338, "energy_above_hull_meV_per_atom": 9, "cohesive_energy_eV_per_atom": 3.05, "band_gap_eV": 0.0, "states_at_fermi_level_per_eV_per_atom": 0.63, "unenhanced_sommerfeld_coefficient_mJ_per_K2_per_mol_of_atoms": 1.48, "density_g_per_cm3": 8.02, "volume_Å3_per_atom": 16.74, "magnetic_order": "none", "formation_energy_with_spin_orbit_eV_per_atom": -0.339, "band_gap_with_spin_orbit_eV": 0.0, "states_at_fermi_level_with_spin_orbit_per_eV_per_atom": 0.62, "dimensions_of_bonding": 3, "is_polar": false, "nearest_neighbours_Å": {"Zn–Zn": 2.47, "Hf–Zn": 2.93, "Sc–Zn": 2.94}, "neighbours": {"Sc": "12 Zn at 2.94 Å and 2 Sc at 3.14 Å", "Hf": "12 Zn at 2.93 Å and 2 Hf at 3.14 Å", "Zn1": "5 Zn (1 at 2.47, 2 at 2.48 and 2 at 3.14 Å), 4 Hf at 2.93 Å and 2 Sc at 2.94 Å", "Zn2": "5 Zn (2 at 2.48, 1 at 2.49 and 2 at 3.14 Å), 2 Hf at 2.93 Å and 4 Sc at 2.94 Å"}, "lowest_mixture_of_other_formulas": [{"formula": "HfZn2", "space_group": "Fd-3m", "share_of_atoms": 0.5, "formation_energy_eV_per_atom": -0.288, "structure_is_from": "the Materials Project"}, {"formula": "ScZn2", "space_group": "P6/mmm", "share_of_atoms": 0.5, "formation_energy_eV_per_atom": -0.407, "structure_is_by_analogy": true}], "energy_above_that_mixture_meV_per_atom": 9}, "structure": {"cell": {"a": 3.143, "b": 4.29, "c": 7.448}, "sites": [["Sc", "1a", 0, 0, 0], ["Hf", "1g", 0, 0.5, 0.5], ["Zn", "2s", 0.5, 0, 0.3343], ["Zn", "2t", 0.5, 0.5, 0.1673]], "relaxed_in": "r²SCAN", "before_relaxation": {"source": "a calculated one from the Alexandria database", "space_group": "Pmmm", "cell": {"a": 3.144, "b": 4.347, "c": 7.536}, "sites": [["Sc", "1a", 0, 0, 0], ["Hf", "1g", 0, 0.5, 0.5], ["Zn", "2s", 0.5, 0, 0.3342], ["Zn", "2t", 0.5, 0.5, 0.1671]]}}, "notes_on_the_results": {"notes": ["No lower state came from starting with parallel or opposed spins."]}, "run_times": {"relaxation_and_ground_state": ["The learned potential PET-MAD, first guess at the structure, which DFT may not use (6 atoms): 9 s on 4 vCPUs (AMD EPYC).", "r²SCAN single point, 14 runs: from 8 s (6 atoms, 324 k-points, light settings) to 36 s (12 atoms, 160 k-points, spin-polarised, light settings) on 4 vCPUs (AMD EPYC), summing to 4.3 min.", "r²SCAN relaxation (6 atoms, 378 k-points, 5 steps): 18 s on 4 vCPUs (AMD EPYC).", "r²SCAN relaxation (6 atoms, 880 k-points, 4 steps): 10 s on 16 vCPUs (AMD EPYC).", "r²SCAN single point with band energies (6 atoms, 432 k-points, bands at 366 k-points): 12 s on 16 vCPUs (AMD EPYC).", "r²SCAN single point with density of states (6 atoms, 216 k-points, 1,728-point k-mesh for the density of states): 13 s on 4 vCPUs (AMD EPYC).", "r²SCAN+SOC single point with density of states (6 atoms, 216 k-points, 1,728-point k-mesh for the density of states): 24 s on 16 vCPUs (AMD EPYC).", "Together these used 32 vCPU-minutes."]}}